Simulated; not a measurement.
{"formula": "K2ZnSn2Se6", "space_group": "P4/ncc", "property": "relaxed structure and ground state", "method": {"name": "revPBE", "program": "dft", "in_general": "The crystal is relaxed with density functional theory in a plane-wave PAW code, using revPBE, a GGA functional, with spin. DFT starts from a learned potential's guess (PET-MAD or PET-OMat) where that lies near the starting structure, and from the starting structure too where the guess goes far. A few collinear magnetic orders are tried wherever a moment survives, and the relaxation keeps the starting symmetry unless such an order lowers it. All this is at 0 K, for perfectly ordered crystals, without zero-point energy, spin–orbit coupling, a Hubbard U or long-range dispersion forces."}, "structure": {"origin_choice": 2, "cell": {"a": 8.807, "c": 20.153}, "sites": [["K", "4c", 0.25, 0.25, 0.0466], ["K", "4c", 0.25, 0.25, 0.3273], ["Zn", "4b", 0.75, 0.25, 0], ["Sn", "8e", 0.75, 0.25, 0.1619], ["Se", "8f", 0.0946, 0.9054, 0.25], ["Se", "16g", 0.0823, 0.604, 0.0815]], "relaxed_in": "revPBE", "starting_structure": "a measured one from the Crystallography Open Database", "before_relaxation": {"space_group": "P4/ncc", "origin_choice": 2, "cell": {"a": 8.151, "c": 19.57}, "sites": [["K", "4c", 0.25, 0.25, 0.0252], ["K", "4c", 0.25, 0.25, 0.3234], ["Zn", "4b", 0.75, 0.25, 0], ["Sn", "8e", 0.75, 0.25, 0.1617], ["Se", "8f", 0.0853, 0.9147, 0.25], ["Se", "16g", 0.0711, 0.5924, 0.0815]]}}, "values": {"volume_Å3_per_atom": 35.53, "density_g_per_cm3": 3.63, "formation_energy_eV_per_atom": -0.719, "band_gap_eV": 1.69, "least_direct_gap_eV": 1.71, "magnetic_order": "none"}, "measured": ["Measured at an unlisted temperature: a = 8.151 Å and c = 19.570 Å (Zhou et al., Dalton Transactions, 2016; COD 7038846). The relaxed volume is 20.2% larger. In the measured cell, the relaxed fractional coordinates put the farthest atom 0.42 Å from its measured place. One K atom's nearest K in the measured crystal lies at 3.95 Å, and in the relaxed one those two lie 4.42 Å apart. One K atom's 8 nearest Se in the measured crystal lie at a mean of 3.46 Å, and in the relaxed one the same atoms lie at a mean of 3.81 Å. Either the calculation or the measurement may be at fault, since published coordinates are often much less sure than the cell."], "notes_on_the_results": {"notes": ["Relaxed K₂ZnSn₂Se₆: space group P4/ncc, 44 atoms in the primitive cell, 35.53 Å³ per atom, 3.63 g/cm³", "Neighbours: K1 has 8 Se (4 at 3.52 and 4 at 4.11 Å). K2 has 8 Se (4 at 3.68 and 4 at 3.69 Å). Zn has 4 Se at 2.56 Å [ZnSe₄ tetrahedron, angles 100 to 114°]. Sn has 4 Se (2 at 2.54 and 2 at 2.63 Å) [SnSe₄ tetrahedron, angles 95 to 118°]. Se1 has 2 Sn at 2.63 Å (85° apart) and 2 K at 3.68 Å. Se2 has 1 Sn at 2.54 Å, 1 Zn at 2.56 Å (Sn–Se–Zn 80°) and 3 K (1 at 3.52, 1 at 3.69 and 1 at 4.11 Å). The shortest Zn–Sn distance is 3.26 Å and Sn–Sn 3.55 Å.", "DFT ends in this structure from a learned potential's guess, which lay near the starting structure.", "Formation energy: −0.719 eV per atom, from bcc K (space group Im-3m), hcp Zn (space group P6_3/mmc), grey Sn (space group Fd-3m) and trigonal Se (space group P3_121).", "Magnetism: no moments survive from a start with parallel spins.", "Band gap (revPBE): 1.69 eV, indirect, from a point near k = (0.25, 0.25, 0) to Γ. At their nearest, the two edges' k-points lie 0.25 Å⁻¹ apart. The least direct gap is 1.71 eV, at Γ. Here k is in the reciprocal axes of the conventional cell."]}, "run_times": {"this_calculation": ["The learned potential PET-MAD, first guess at the structure, which DFT may not use (44 atoms): 12 s on 4 vCPUs (Intel Xeon).", "revPBE single point (44 atoms, 8 k-points, spin-polarised): 72 s on 4 vCPUs (AMD EPYC).", "revPBE relaxation, 3 runs (44 atoms): from 12 s (8 k-points, 2 steps) to 51 s (8 k-points, 8 steps) on 16 vCPUs, summing to 83 s.", "revPBE single point with band energies, 2 runs (44 atoms, 8 k-points): 19 s (bands at 18 k-points) and 28 s (bands at 19 k-points) on 16 vCPUs.", "Together these used 40 vCPU-minutes."]}}